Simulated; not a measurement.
{"property": "capture of carriers at a defect's level", "host": "β-Ga₂O₃", "formula": "Ga2O3", "space_group": "C2/m", "defect": "Be on a site of Ga next to Ti on a site of Ga", "symbol": "Be_Ga–Ti_Ga", "level": "(0/-1)", "lies_on": "site 1 of Ga's 2 kinds (4 O at a mean 1.84 Å in the crystal) and site 2 of Ga's 2 kinds (6 O at a mean 2.00 Å in the crystal)", "method": "Every value is calculated by DFT, and not measured, in our plane-wave PAW DFT code. Each is under its method's name: the screened hybrid HSE06; DD-r²SCAN, which is r²SCAN with a share of 1/ε∞ = 0.265 of unscreened exact exchange; the middle-range hybrid HISS; or plain r²SCAN, whose gap is too narrow. The cell has 170 sites, on r²SCAN's lattice, with one mean-value k-point and smooth cutoffs centred on 510 eV (HSE06 and HISS) and 540 eV (DD-r²SCAN and r²SCAN). Each charge's start came from a search of many sites, shapes and spins in r²SCAN and HSE06, on an earlier build. HSE06 relaxed those starts. To find two states that a downhill path joins, one charge's structure is then given the other charge and relaxed. Each method relaxed both states at those spins, and followed each along the line through the minima, with closed shells kept unpolarised. Lower electronic states were searched for at both minima's structures, and not at the other points. The points take a looser SCF tolerance than the default, which moved a test's energy by under 0.2 meV. Where the carrier leaves its orbital on the defect, the difference of the two curves is extended as a straight line. Levels have Kumagai and Oba's correction (Phys. Rev. B 89, 195205), and count from that method's own band edges. The ions beyond the cell are added, as a second vibration that a point charge displaces, to the relaxation energies, Huang–Rhys factors, light, barriers and cross-sections. Cross-sections follow Alkauskas, Yan and Van de Walle (Phys. Rev. B 90, 075202), on each method's anharmonic curves. All take HSE06's electron–phonon coupling with the bands within 26 meV of the edge, uncorrected for the cell's charge, and a point charge's Sommerfeld factor at HSE06's harmonic mean mass. That analysis is by our own code. There is no spin–orbit coupling, dispersion term, vibrational entropy or narrowing of the gap by vibrations.", "lab_check": {"result": "This kind missed most of the marks that were set before it was compared with measurements. Only its levels passed. The figures are HSE06's, mostly for Si, Ge and GaN, and no gate oxide or silicon nitride was checked.", "levels": "Passed in HSE06 and DD-r²SCAN, and missed in the other two. 55 of 57 were found, and missed by 0.13 eV on average (10% of the gap), and by up to 0.67. DD-r²SCAN's missed by 0.13, HISS's by 0.18 and r²SCAN's by 0.28. Differences within a host missed by 0.14 eV, which is 90% of their mean size, though those over 0.2 eV had the right sign in 93% of pairs. The only three in oxides (Ga₂O₃ and ZnO) were all about 0.4 eV too shallow (34 to 71% of their depth). HSE06's gaps of GaN and AlN are 8% too narrow, and the other hybrids' 5 to 16% too wide. Oxides' gaps may be further off.", "relaxation_energies": "Missed. 20 were too large by 0.17 eV on average (53% of the measured mean), as an offset and not a factor, and the other hybrids' were larger still. In GaN about 0.07 eV of that comes from how the measured ones are defined. Changes within a host were good to 28%, and those over 0.1 eV had the right sign in 96% of pairs. Ten phonon energies were 37% too low, largely as they leave out the ions beyond the cell.", "light": "Missed. All 16 energies were too low, by 0.45 eV on average (17%; DD-r²SCAN's missed by 12% and HISS's by 11%) and by up to 1.3 in ZnO, though changes over 0.2 eV within a host all had the right sign. Ten widths in GaN were within 11% on average, but their order was unreliable.", "cross_sections": "Missed badly. 30 of 44 got a value. The 16 that release under three times their relaxation energy were off by a median factor of 10, and by up to 10⁵. The other 14 were off by a median factor of about 6,000, and by up to 10¹⁰ or more, nearly all too low, as were all 7 at attractive centres.", "barriers": "Missed. The cross-sections' own had a value for only 11, which missed by 0.02 eV on average, or as much as their size. Of the 16 classical barriers on the curves, 8 were under 0.1 eV, and the rest were 0.12 to 2.3 eV. So a high barrier or a small cross-section here doesn't show that the real capture is slow."}, "known_error": "A random sample, of 69 levels of 25 defects, was repeated in HSE06 in a cell about twice as large, at one k-point. In gaps over 2 eV the levels moved by 0.3% of the gap on average, the relaxation energies by 1.5% of their mean and the barriers by 5% of theirs. In narrower gaps those were 1.3%, 7% and 27%, the last mostly in a few cases. Cross-sections typically moved under twofold, but at worst by over 10⁵ (in Ge). By the later, fuller set of those repeats, about one in nine distances between the minima, and one in seven Huang–Rhys factors, moved by 10% or more. Searching 26 crossings in all coordinates changed their barriers by about 20% of their mean, and lowered 5 by over 0.1 eV. In a small cell, VASP's HSE06 repeated 172 sums of the two relaxation energies to 0.3% of their mean in the wider gaps, and to 0.5% in the narrower. In one more it ended in another electronic state, and was 55% higher. A barrier that rests on an extended curve is rough. Searching 61 defects again, with three times the random moves, found a lower state at 7 of their 183 stable charges (4%).", "definitions": "Q is the mass-weighted distance along the straight line from the higher charge's minimum (x = 0) to the lower's (x = 1). A charge's relaxation energy is its energy at the other's structure above its own minimum. Its phonon energy is from the cell's curvature along Q about that minimum, and its Huang–Rhys factor counts the phonons in its relaxation. A barrier on the curves is the least classical energy at which the two states meet, with the carrier at its band's edge. Tunnelling or a crossing off the line can make a real activation energy far lower, and a repulsive centre's field adds to it. Marcus's is (released − λ)²/4λ, for the mean relaxation energy λ, where the two are within twofold. A capture is inverted if it releases more than the final charge's relaxation energy. Light's energies are vertical ones, between the level and that band's edge. They're given where they lie in the gap and both charges keep the carrier on the defect, and don't show that it glows. A width is at half height, for a Gaussian. It takes one vibration along the line for all those in the cell, and so is narrower than they would give wherever soft and stiff ones both take part. A cross-section is for direct capture by many phonons alone, into one final structure, and is the coefficient over √(3kT/m), with the density-of-states mass. It leaves out capture through excited or hydrogen-like states, other vibrations, Auger capture and light, so a real one can be far larger. The carrier is taken to be in its band, though many oxides trap holes by themselves. A host's atom between the sites, with an empty site beside it, has sometimes just swung aside by about 1 Å, with its bonds whole. A small v is a vacancy.", "notes_with_values_in_HSE06_unless_they_name_another_method": ["In this host HSE06 traps a hole with no defect, about 0.24 eV from its band's edge. So a defect binds one only by as much as its level is deeper than that.", "Some of these results are doubtful; see the notes after them."], "band_gap_eV": {"HSE06": 4.21, "DD-r²SCAN": 5.54, "HISS": 5.39, "r²SCAN": 3.02}, "level_above_valence_band_eV": {"HSE06": 3.88, "DD-r²SCAN": 4.36, "HISS": 4.11, "r²SCAN": 3.34}, "distance_between_the_minima_u½Å": {"HSE06": 1.52, "DD-r²SCAN": 1.53, "HISS": 1.53, "r²SCAN": 1.47}, "longest_move_of_an_atom_Å": {"HSE06": 0.12, "DD-r²SCAN": 0.12, "HISS": 0.13, "r²SCAN": 0.11}, "part_of_each_relaxation_energy_from_ions_beyond_the_cell_eV": 0.3, "states": [{"charge": 0, "net_spin_μB": 0, "structure_in_HSE06": "One Ti lies on a 6-fold site of Ga, with 6 O at 1.86 to 2.12 Å. One Be lies on a 4-fold site of Ga, with 4 O at 1.64 to 1.77 Å. Those two atoms are 3.21 Å apart.", "relaxation_energy_eV": {"HSE06": 1.08, "DD-r²SCAN": 1.15, "HISS": 1.18, "r²SCAN": 0.95}, "phonon_energy_meV": {"HSE06": 56, "DD-r²SCAN": 58, "HISS": 59, "r²SCAN": 52}, "Huang_Rhys_factor": {"HSE06": 18.0, "DD-r²SCAN": 18.0, "HISS": 19.0, "r²SCAN": 16.0}}, {"charge": -1, "net_spin_μB": 1, "structure_in_HSE06": "One Ti lies on a 6-fold site of Ga, with 6 O at 1.93 to 2.15 Å. One Be lies on a 4-fold site of Ga, with 4 O at 1.65 to 1.81 Å. Those two atoms are 3.20 Å apart.", "relaxation_is_a_rough_one_from_an_extended_curve_in": "r²SCAN", "relaxation_energy_eV": {"HSE06": 1.08, "DD-r²SCAN": 1.18, "HISS": 1.22, "r²SCAN": 0.84}, "phonon_energy_meV": {"HSE06": 52, "DD-r²SCAN": 54, "HISS": 55, "r²SCAN": 45}, "Huang_Rhys_factor": {"HSE06": 19.0, "DD-r²SCAN": 20.0, "HISS": 20.0, "r²SCAN": 16.0}}], "electron_capture": {"reaction": "Be_Ga–Ti_Ga(0) + e⁻ → Be_Ga–Ti_Ga(-1)", "centre": "neutral", "energy_released_eV": {"HSE06": 0.32, "DD-r²SCAN": 1.18, "HISS": 1.28, "r²SCAN": -0.32}, "barrier_rests_on_an_extended_curve_in": "r²SCAN", "barrier_on_the_curves_eV": {"DD-r²SCAN": 0.0, "HISS": 0.0}, "Marcus's_barrier_eV": {"HSE06": 0.13, "DD-r²SCAN": 0.0, "HISS": 0.0, "r²SCAN": 0.41}, "emitted_light_eV": {"HISS": 0.07}, "absorbed_light_that_frees_the_carrier_eV": {"HSE06": 1.4, "DD-r²SCAN": 2.32, "HISS": 2.47, "r²SCAN": 0.63}, "direct_multiphonon_cross_section_at_300_K_cm²": {"HSE06": 3e-18, "DD-r²SCAN": 3.7e-16, "HISS": 3.7e-16, "r²SCAN": 2e-23}, "its_range_among_the_hybrids_in_decades": 2.1, "in_HSE06": {"coupling_eV_per_u½Å": 0.013, "coupling_taken_at": "Be_Ga–Ti_Ga(-1)", "Sommerfeld_factor_at_300_K": 1.0, "coefficient_at_300_K_cm³_per_s": 6.7e-11, "cross_section_cm²": {"150 K": 1.4e-18, "450 K": 6e-18}, "its_activation_energy_near_300_K_eV": 0.04}}, "hole_capture": {"reaction": "Be_Ga–Ti_Ga(-1) + h⁺ → Be_Ga–Ti_Ga(0)", "centre": "attractive", "energy_released_eV": {"HSE06": 3.88, "DD-r²SCAN": 4.36, "HISS": 4.11, "r²SCAN": 3.34}, "barrier_on_the_curves_eV": {"DD-r²SCAN": "over 2.5"}, "Marcus's_barrier_eV": {"HSE06": 1.82, "DD-r²SCAN": 2.21, "HISS": 1.76, "r²SCAN": 1.67}, "emitted_light_eV": {"HSE06": 2.81, "DD-r²SCAN": 3.22, "HISS": 2.92, "r²SCAN": 2.39}, "its_width_at_0_K_eV": {"HSE06": 0.59, "DD-r²SCAN": 0.61, "HISS": 0.62, "r²SCAN": 0.57}, "absorbed_light_that_frees_the_carrier_eV": {"DD-r²SCAN": 5.54, "HISS": 5.32}, "doubts_on_the_cross_section": "In HSE06 the capture releases over three times its relaxation energy, where one vibration gives far too little, and other routes usually take over. An attractive centre often captures much faster through its hydrogen-like states.", "direct_multiphonon_cross_section_at_300_K_cm²": {"HSE06": "under 1e-24", "DD-r²SCAN": "under 1e-24", "HISS": "under 1e-24", "r²SCAN": "under 1e-24"}, "in_HSE06": {"coupling_eV_per_u½Å": 0.0043, "coupling_taken_at": "Be_Ga–Ti_Ga(0)", "Sommerfeld_factor_at_300_K": 28.0}}, "agreement_between_methods": {"the_level_lies": {"in the gap's upper half": "HSE06, DD-r²SCAN and HISS", "outside the gap": "r²SCAN"}, "the_lower_barrier_on_the_curves_is": {"the electron's": "HSE06, DD-r²SCAN, HISS and r²SCAN"}, "the_electron's_capture_is": {"not inverted": "HSE06 and r²SCAN", "inverted": "DD-r²SCAN and HISS"}, "the_hole's_capture_is": {"inverted": "HSE06, DD-r²SCAN, HISS and r²SCAN"}, "range_of_λ_among_the_hybrids_as_percent_of_its_mean": 10}, "atoms_in_HSE06": {"orbital_that_takes_the_carrier": "By Löwdin's projections at x = 0.5 and one k-point, which can make like atoms differ, it has 87% on Ti1 (mostly d), and 0% on the half of the atoms that is furthest from the defect.", "bonds_and_near_distances_that_change_most_Å_from_0_to_-1": ["O5–Ti1 1.868 → 2.012", "O6–Ti1 1.889 → 2.020", "O5–Ga1 2.028 → 1.930", "Ga2–O6 2.019 → 1.929", "O3–Be1 1.732 → 1.661", "O3–Ti1 1.860 → 1.928"], "columns": "atom | place at x = 0, in Å from the defect's middle | move to x = 1, in Å | moments at x = 0 and 1, in μB | Bader charges likewise", "nearest_atoms": ["Be1 | -1.39 -0.76 -0.28 | 0.01 0.02 -0.01 | 0.00 0.00 | 1.76 1.76", "O1 | -0.47 -2.10 0.00 | -0.02 -0.01 -0.01 | 0.00 0.00 | -1.44 -1.44", "O2 | -1.79 -0.72 -1.89 | -0.02 -0.01 -0.02 | 0.00 0.00 | -1.45 -1.45", "O3 | -0.45 0.67 0.00 | -0.06 -0.02 -0.02 | 0.00 -0.01 | -1.34 -1.42", "O4 | -2.67 -0.72 0.94 | -0.02 -0.01 0.02 | 0.00 0.00 | -1.44 -1.43", "O5 | 1.83 -0.67 -0.83 | 0.06 -0.10 -0.01 | 0.00 0.02 | -1.28 -1.34", "O6 | 1.76 2.25 -0.81 | 0.06 0.10 -0.02 | 0.00 0.02 | -1.29 -1.35", "O7 | 1.32 -0.69 1.75 | 0.01 -0.10 0.03 | 0.00 0.02 | -1.34 -1.36", "O8 | 3.35 0.80 1.00 | 0.02 0.00 0.04 | 0.00 0.00 | -1.35 -1.36", "O9 | 1.31 2.29 1.74 | 0.01 0.09 0.02 | 0.00 0.01 | -1.35 -1.36", "Ga1 | 1.41 -2.26 0.36 | 0.00 0.02 -0.03 | 0.00 0.01 | 2.04 2.04", "Ga2 | 1.47 3.85 0.38 | 0.01 -0.01 -0.04 | 0.00 0.01 | 2.05 2.04"]}, "curves_in_HSE06": {"columns": "x | Q in u½Å | the cell's energy in eV above its own minimum, of Be_Ga–Ti_Ga(0) | of Be_Ga–Ti_Ga(-1). Brackets mark a point that the curve leaves out, as one charge's electrons are changing their state there or before it, and a dash one that wasn't obtained.", "points": ["-1.60 | -2.44 | 2.624 | –", "-1.21 | -1.84 | 1.419 | –", "-0.82 | -1.24 | 0.617 | –", "-0.41 | -0.63 | 0.152 | (1.155)", "0.00 | 0.00 | 0.000 | 0.784", "0.25 | 0.38 | 0.052 | 0.441", "0.50 | 0.76 | 0.204 | 0.194", "0.75 | 1.14 | 0.449 | 0.048", "1.00 | 1.52 | 0.781 | 0.000", "1.43 | 2.17 | 1.535 | 0.134", "1.90 | 2.89 | 2.640 | 0.591", "2.40 | 3.65 | 4.061 | 1.392", "2.93 | 4.46 | 5.858 | 2.592"]}, "host_crystal": {"primitive_cell_Å": ["0.0000 3.0398 0.0000", "-1.3888 0.0000 5.6410", "6.1283 -1.5199 0.0022"], "supercell_matrix": [[-2, -2, -1], [-4, 1, 0], [1, -1, -2]], "nearest_image_Å": 12.6, "means_over_directions_in_r²SCAN": {"optical_permittivity": 3.78, "static_permittivity": 11.0, "mean_longitudinal_optical_phonon_meV": 80}, "masses_of_one_band_and_valley_in_HSE06": {"electron": {"density_of_states": 0.27, "harmonic_mean": 0.27}, "hole": {"density_of_states": 3.7, "harmonic_mean": 3.6}}}, "notes_on_the_results": {"notes_with_values_in_HSE06_unless_they_name_another_method": ["This Be_Ga–Ti_Ga(0) lies 0.17 eV above the lowest that was found at that charge, and so is metastable. The level between the two charges' lowest states is at 4.05 eV from the valence band's edge.", "In r²SCAN the level lies outside the gap, so one of the two charges would give up its carrier to a band."]}, "run_times": ["HSE06 relaxation and search for lower electronic states in our DFT code, 4 runs (170 atoms): 24 to 65 s each on one H100.", "HSE06 in our DFT code: both charges' relaxations, the points of both curves, and the searches for lower electronic states (170 atoms): 207 s on one H100.", "HSE06 relaxation of the perfect supercell, and band edges in the primitive cell, in our DFT code (170 atoms): 19 s on one H200.", "HSE06 electron–phonon couplings with the band edges in our DFT code (170 atoms): 203 s on one H100.", "DD-r²SCAN in our DFT code: both charges' relaxations, the points of both curves, and the searches for lower electronic states (170 atoms): 295 s on one H100.", "DD-r²SCAN relaxation of the perfect supercell, and band edges in the primitive cell, in our DFT code (170 atoms): 17 s on one H200.", "HISS in our DFT code: both charges' relaxations, the points of both curves, and the searches for lower electronic states (170 atoms): 263 s on one H100.", "HISS relaxation of the perfect supercell, and band edges in the primitive cell, in our DFT code (170 atoms): 51 s on one H200.", "r²SCAN in our DFT code: both charges' relaxations, the points of both curves, and the searches for lower electronic states (170 atoms): 911 s on 32 vCPUs (Intel Xeon 6975P-C).", "r²SCAN relaxation of the perfect supercell, and band edges in the primitive cell, in our DFT code (170 atoms): 20 s on 32 vCPUs (AMD EPYC)."]}